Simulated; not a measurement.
{"formula": "SnP3", "space_group": "R-3m", "property": "Seebeck coefficient against doping and temperature", "of": {"carriers": "electrons"}, "method": {"name": "Boltzmann equation at a constant relaxation time, on HSE06's bands with spin–orbit coupling, as our own script fitted them to its levels and r²SCAN's", "program": "The DFT code and BoltzTraP2 26.3.1", "known_error": "In our tests on five undoped semimetals at 300 K, it had the wrong sign in two, and missed the measured coefficients by 8 to 79 μV/K, while it gave another, Fe₂VAl, a false gap of about 1 eV. In later tests with the DFT code on ScAs and WSi₂, whose bands overlap by over 1 eV, it had the right signs, and missed their small coefficients by up to 7 μV/K. Our only test on a doped crystal whose bands overlap by over 0.1 eV in r²SCAN was Cu₃SbSe₄, which is really a semiconductor, and there it missed measured coefficients by up to 370 μV/K."}, "notes": ["Each mass is that of one parabolic band with as many electrons and the same conductivity or Seebeck coefficient. Those are of the electrons alone, and count the undoped crystal's own among them. The Seebeck mass is null where no such band was found.", "The values without an axis are for grains of all orientations side by side.", "While one sign of carrier conducts, the coefficient depends on how the relaxation time changes with energy, and not on its length. The second set of values has scattering in proportion to the density of states, which in doped crystals missed measurements by more, nearly always falling short, and sometimes had the wrong sign. Among undoped semimetals it had the measured sign in CoSi, NbP, NbAs, TaAs and ScAs, but on r²SCAN's bands not in Fe₂VAl.", "Doping only moves the Fermi level in the static crystal's bands, which is crude at 10²¹ per cm³. Phonon drag and polarons are left out, and whether the crystal can be so doped or so heated isn't calculated."], "caution": "Some of these results are doubtful; see the notes after them.", "values": {"net_doping_per_cm3": [1e+18, 1e+19, 1e+20, 1e+21], "seebeck_coefficient_microvolt_per_K": {"300 K": [2, 2, 3, 4], "600 K": [5, 5, 5, 7], "900 K": [7, 7, 7, 9]}, "seebeck_coefficient_with_scattering_by_density_of_states_microvolt_per_K": {"300 K": [5, 5, 5, 8], "600 K": [10, 10, 10, 10], "900 K": [12, 12, 12, 9]}, "seebeck_coefficient_by_axis_microvolt_per_K": {"a": {"300 K": [4, 4, 4, 5], "600 K": [7, 7, 8, 9], "900 K": [10, 10, 11, 12]}, "c": {"300 K": [1, 1, 1, 2], "600 K": [3, 3, 3, 5], "900 K": [4, 4, 4, 7]}}, "conductivity_over_relaxation_time_1e18_per_ohm_m_s": {"300 K": [300, 300, 300, 290], "600 K": [300, 300, 300, 290], "900 K": [300, 300, 300, 290]}, "conductivity_over_relaxation_time_by_axis_1e18_per_ohm_m_s": {"a": {"300 K": [230, 230, 230, 210], "600 K": [230, 230, 230, 210], "900 K": [230, 230, 230, 210]}, "c": {"300 K": [450, 450, 450, 440], "600 K": [450, 450, 450, 440], "900 K": [450, 450, 440, 430]}}, "undoped_seebeck_coefficient_microvolt_per_K": {"300 K": 2, "600 K": 5, "900 K": 7}, "undoped_seebeck_coefficient_with_scattering_by_density_of_states_microvolt_per_K": {"300 K": 5, "600 K": 10, "900 K": 12}, "undoped_seebeck_coefficient_by_axis_microvolt_per_K": {"a": {"300 K": 4, "600 K": 7, "900 K": 10}, "c": {"300 K": 1, "600 K": 3, "900 K": 4}}, "undoped_conductivity_over_relaxation_time_1e18_per_ohm_m_s": {"300 K": 300, "600 K": 300, "900 K": 300}, "undoped_conductivity_over_relaxation_time_by_axis_1e18_per_ohm_m_s": {"a": {"300 K": 230, "600 K": 230, "900 K": 230}, "c": {"300 K": 450, "600 K": 450, "900 K": 450}}, "undoped_carriers_of_each_sign_per_cm3": {"300 K": 2.7e+21, "600 K": 2.7e+21, "900 K": 2.7e+21}, "fermi_level_above_the_conduction_band_bottom_eV": {"300 K": [2.08, 2.08, 2.09, 2.19], "600 K": [2.08, 2.08, 2.09, 2.18], "900 K": [2.07, 2.08, 2.09, 2.18]}, "conductivity_mass_in_electron_masses": {"300 K": [0.43, 0.43, 0.43, 0.46], "600 K": [0.43, 0.43, 0.44, 0.46], "900 K": [0.43, 0.43, 0.44, 0.47]}, "seebeck_mass_in_electron_masses": {"300 K": [null, null, null, null], "600 K": [0.23, 0.23, 0.23, 0.23], "900 K": [0.23, 0.23, 0.23, 0.23]}, "overlap_of_these_bands_eV": 2.82}, "structure": {"cell": {"a": 7.401, "c": 10.769}, "sites": [["Sn", "6c", 0, 0, 0.2456], ["P", "18h", 0.1532, 0.8468, 0.5481]], "relaxed_in": "r²SCAN", "starting_structure": "a measured one from the Crystallography Open Database"}, "ground_state": {"method": "r²SCAN", "program": "dft", "energy_above_hull_meV_per_atom": 4, "magnetic_order": "none"}, "notes_on_the_results": {"notes": ["The bands are r²SCAN's, corrected by a fit to HSE06's own levels at 47 k-points. Near the edges the fit misses a point that is left out of it by about 6 meV, on average.", "The bands have an overlap of 2.82 eV, against an overlap of 2.49 eV in r²SCAN with spin–orbit coupling. A narrow gap or an overlap can change much with the method, and these results with it.", "Within 0.3 eV of their bottom, the conduction bands have minima at Γ (one valley).", "BoltzTraP2 interpolated the bands from 735 k-points that symmetry leaves distinct, and misses further points in and around the overlap by about 6 meV.", "If the real crystal has a gap, even HSE06 may leave it too narrow or closed, since the structure was relaxed without one, which can move the bonds that set it.", "The undoped crystal's own electrons and holes change the coefficient by 10 μV/K or more up to 10²⁰ per cm³ at 300 K, up to 10²¹ at 600 K and up to 10²¹ at 900 K, and the second set's often at heavier doping and lower temperature too. Those values, of which some even have their sign reversed, hang on the overlap, and on giving electrons and holes the same relaxation time.", "The undoped values hang on the overlap, and the coefficient above all on the assumption that electrons and holes have the same relaxation time.", "No doping that was calculated gives the coefficient the carriers' own sign, so they have no power factor."]}, "run_times": {"this_property": ["r²SCAN+SOC single point with band energies, 10 runs (8 atoms, 400 k-points): from 11 s (bands at 9 k-points) to 32 s (bands at 133 k-points) on 16 vCPUs (AMD EPYC), summing to 3.4 min.", "Gaussian-process model of a hybrid's correction to the bands, 3 runs: 1 s each on 4 vCPUs (Intel Xeon), summing to 3 s.", "HSE06+SOC single point with band energies, 2 runs (8 atoms, 50 k-points, light settings): 5.9 min (bands at 16 k-points) and 7.9 min (bands at 21 k-points) on 16 vCPUs (AMD EPYC).", "BoltzTraP2, band interpolation and Boltzmann transport (8 atoms, 14 bands, 735 irreducible k-points): 31 s on 4 vCPUs (AMD EPYC).", "BoltzTraP2, band interpolation and search for valleys (8 atoms, 14 bands, 735 irreducible k-points): 24 s on 4 vCPUs (AMD EPYC).", "Together these used 4.6 vCPU-hours."]}}